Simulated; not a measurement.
{"formula": "Mn5O9F", "space_group": "P1", "property": "orbital make-up of the electronic states", "method": {"name": "r²SCAN+U+rVV10 (U = 1.7 eV on Mn), with Löwdin's projections of the states", "program": "our DFT code", "known_error": "In our tests on eleven compounds of Cr to Ni, VASP's U, which acts on other orbitals than our DFT code's, gave the d states 1 to 9 points more of the valence edge, in one made the lowest empty state another band's, and moved the d states' centre up by up to 0.4 eV and the anion's p down by up to 0.6 in the five where those were compared, while another choice of orbitals often changes a share by 10 to 60% of itself."}, "notes": ["Our DFT code projects the states on free atoms' orbitals, made orthogonal by Löwdin's method, and our own script averages over energy, so counts and shares are approximate.", "A shell's centre is the mean energy of the middle 80% of its filled states, over all its element's atoms, and its marks are the means around their 10% and 90% points. Its count includes its share of the bonds, so a formally empty shell has one too.", "What a shell has below the lowest energy that is counted, as in the 2s bands of N, O and F, is left out, so its count can be short.", "Energies are from the valence-band top, and states are counted down to −12 eV. A shell may have gaps between its marks, so its centre is a mean and needn't be a level. Weight in a distant band can pull a mark far out, and the centre too.", "The U lowers the filled states of the shell that it acts on and raises the empty ones, so these figures depend on its size.", "The shares of the highest filled and the lowest empty state are means over any states that are degenerate with them. Those within 0.3 eV can differ, since a flatter band nearby can outweigh that state.", "The rest of the states lies in shells that aren't named, such as most elements' outer s, or in no orbital, as between the atoms. Most metals' empty p shells aren't projected on, so their neighbours' counts and shares take in part of that weight.", "The remaining notes are on the crystal's structure and ground state.", "In our tests on oxides, the gap in r²SCAN with a U missed measured ones by 0.5 eV on average, and was about as often too wide as too narrow.", "r²SCAN+U+rVV10 can choose the wrong magnetic order, or give one to a crystal that really has none."], "caution": "The crystal's structure or ground state is in some doubt; see the notes after the results.", "structure": {"cell": {"a": 4.676, "b": 5.007, "c": 7.682, "alpha": 71.97, "beta": 70.06, "gamma": 79.68}, "sites": [["Mn", "1a", 0, 0, 0], ["Mn", "1a", 0.0001, 0.415, 0.2083], ["Mn", "1a", 0.978, 0.7953, 0.4211], ["Mn", "1a", 0.9912, 0.1969, 0.6113], ["Mn", "1a", 0.9964, 0.5902, 0.8116], ["O", "1a", 0.2009, 0.8408, 0.5757], ["O", "1a", 0.2033, 0.4463, 0.3755], ["O", "1a", 0.2137, 0.243, 0.767], ["O", "1a", 0.216, 0.655, 0.9678], ["O", "1a", 0.7642, 0.5153, 0.6809], ["O", "1a", 0.7825, 0.942, 0.8567], ["O", "1a", 0.7891, 0.1598, 0.4416], ["O", "1a", 0.7928, 0.3446, 0.0533], ["O", "1a", 0.7916, 0.7558, 0.2417], ["F", "1a", 0.2488, 0.0773, 0.1399]], "relaxed_in": "r²SCAN+U+rVV10 (U = 1.7 eV on Mn)", "starting_structure": "a calculated one from the Materials Project"}, "values": {"filled_shells": {"Mn 3d": {"electrons_per_atom": 4.8, "centre_eV": -4.65, "lower_mark_eV": -7.0, "upper_mark_eV": -2.1}, "O 2p": {"electrons_per_atom": 4.9, "centre_eV": -3.8, "lower_mark_eV": -6.3, "upper_mark_eV": -1.6}, "F 2p": {"electrons_per_atom": 5.6, "centre_eV": -5.78, "lower_mark_eV": -7.2, "upper_mark_eV": -3.4}}, "shares_within_0.3_eV_of_the_valence_band_top_percent": {"O 2p": 55, "Mn 3d": 38, "F 2p": 3, "the rest": 3}, "shares_within_0.3_eV_of_the_conduction_band_bottom_percent": {"Mn 3d": 52, "O 2p": 38, "F 2p": 4, "the rest": 6}, "shares_of_the_highest_filled_state_percent": {"O 2p": 58, "Mn 3d": 36, "F 2p": 3, "the rest": 3}, "shares_of_the_lowest_empty_state_percent": {"Mn 3d": 56, "O 2p": 34, "F 2p": 3, "the rest": 7}, "other_spins_edge_below_the_valence_band_top_eV": 1.2, "other_spins_edge_above_the_conduction_band_bottom_eV": 1.03, "top_and_bottom_have_opposite_spins": false}, "ground_state": {"method": "r²SCAN+U+rVV10", "program": "our DFT code", "energy_above_hull_meV_per_atom": 124, "magnetic_order": "ferromagnetic", "kind_of_order_is_decided_in_this_method": false}, "notes_on_the_results": {"notes": ["The remaining notes are on the crystal's structure and ground state.", "The magnetic order is undecided, since the lowest states are too close to rank with confidence.", "The gap depends on the order: in r²SCAN+U+rVV10 and on the same k-points, another state, with opposed spins and no net moment, has a gap that is 0.28 eV wider.", "The electrons with a U may settle in several states, and this is the lowest that a search found in this cell."]}, "run_times": {"this_property": ["Our DFT code, r²SCAN+U+rVV10 single point with density of states (15 atoms, 210 k-points, 1,248-point k-mesh for the density of states, spin-polarised): 7.0 min on 16 vCPUs (Intel Xeon)."]}}